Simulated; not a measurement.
{"property": "hyperfine couplings of a paramagnetic defect, as ESR and ENDOR would see them", "host": "Hf₀.₅Zr₀.₅O₂ in hafnia's polar orthorhombic form, with Hf and Zr in alternate (001) planes", "formula": "HfZrO4", "defect": "La on a site of Hf next to Mg on a site of Hf", "symbol": "La_Hf–Mg_Hf", "charge": 0, "spin_S": "1/2", "method": "Every coupling is calculated by DFT, and not measured, in the plane-wave PAW program VASP 6.6.1 (a patched build), with the tensors as in Szász, Hornos, Marsman and Gali (Phys. Rev. B 88, 075202). Each is under its method's name: the screened hybrid HSE06; DD-PBE0, an unscreened hybrid with a share of 1/ε∞ = 0.205 of exact exchange (with ε∞ from r²SCAN in our DFT code); the meta-GGA r²SCAN; or the GGA PBEsol. With less exact exchange a trapped carrier tends to spread further. The cell has 144 sites, on r²SCAN's lattice from our DFT code, with the Γ point alone, a cutoff of 405 eV and the PAW files Hf_sv, La_GW, Mg_pv, O and Zr_sv_GW. The starting structure and the spin came from an earlier search over sites, shapes and spins, in r²SCAN and HSE06 in our DFT code. HSE06 relaxed it at that spin, aiming at forces under 0.05 eV/Å. Each method was then made self-consistent at that one structure and spin, from HSE06's orbitals. The contact term includes VASP's perturbative term for the core's polarisation at O, which VASP finds with a GGA's potential in every method. It leaves out the frozen core's polarisation at Hf, La, Mg and Zr. No quadrupole coupling is given for La and Hf, as the field gradient there depends too much on the PAW file or on spin–orbit coupling. The calculation is scalar-relativistic, with no spin–orbit coupling, and so has no g shift and no orbital term. It has no vibrations either. Nuclear spins, moments and abundances are from EasySpin's table, after Stone (IAEA INDC(NDS)-0658 and 0650).", "lab_check": "For nuclei other than transition-metal guests' own, the method passed its check against 73 measured couplings of 45 centres: HSE06's median error in a coupling's size was 7%, with 65 within 30%. DD-PBE0's was 7%, r²SCAN's 10% and PBEsol's 19%. HSE06's median error in 16 measured quadrupole couplings' sizes was 8%, and 58 of 71 centres had the point group of their source's model. Signs weren't checked, and many of the measured values were read from abstracts or from others' tables. Another 8 measured centres have no finished calculation.", "known_error": "In tests in HSE06 on a few centres, the largest coupling of the atom with the most spin changed by up to 7% in a cell twice as large (5 centres, in SiC, AlN, Si₃N₄ and HfO₂), by up to 3% with a higher cutoff and finer grids (9 centres), and by under 1% when relaxed further (10). In the first two of those tests, weaker couplings changed by up to 11% and 6%. All of those were at the Γ point. For five more centres in smaller cells of InGaZnO₄, In₂O₃ and ZnO, three of them at a mean-value point, the higher cutoff and finer grids changed none by over 4%. In narrower gaps the spin reaches further, and the errors are larger: for Se⁺ in Si, in PBEsol, 512 sites on a mesh changed the nearest Si's coupling by about 20%, and a weaker one by over a factor of two. Each PAW file was tested on a few small radicals or free ions, against all-electron X2C in PySCF in the same functional, with the coupling's operator by our own code. Each isotope below has VASP's error in a for the worst test with s-like spin, and for the worst with pure p or d spin, whose a comes from polarisation alone, where there was such a test. Those errors are percentages of the all-electron HSE06 value, and a positive one lies on the side away from zero. With p or d spin, much of r²SCAN's and PBEsol's difference from HSE06 in a is this error in the core's treatment, so b and the atoms' spins compare the functionals more fairly. The field gradients weren't tested in that way. Quadrupole couplings of B, Zn, Ga, Ge and In may be somewhat off. Searching 61 defects again, with three times the random moves, found a lower state at 7 of their 183 stable charges (4%).", "definitions": "Couplings are for H = S·A·I, with the state's whole spin S, and include the sign of the isotope's magnetic moment. The isotropic part a is the contact term. The axial part b is half of the dipolar principal value of largest size, so an axial tensor has a + 2b along its axis and a − b across it. At g = 2, 28.0 MHz splits a line by 1 mT. Vzz is the electric field gradient's principal value of largest size, and η is |Vxx − Vyy|/|Vzz|. In the methods other than HSE06, b and Vzz are from the principal values whose axes lie nearest to HSE06's. An atom's spin is the net spin, in electrons, of all the space that is nearer to it than to any other atom, so a vacancy's is shared among its neighbours. The parts by angular momentum are those within its PAW sphere, which misses much of a diffuse orbital and can take in some of a neighbour's. Places are in Å from the defect's middle. They and the axes are in the Cartesian frame of the primitive cell below. A small v is a vacancy.", "notes": ["The search met a lower state, at this charge or another, in which the host had rearranged further or another defect had formed. That state wasn't taken as a start.", "A small a of Zr is rough, and wasn't used in finding the point group. The couplings were calculated with VASP's fine grid doubled. "], "structure_in_HSE06": {"in_words": "One Mg lies 0.43 Å from a 7-fold site of Hf, with 6 O at 2.00 to 2.27 Å. One La lies on a 7-fold site of Hf, with 8 O at 2.20 to 2.98 Å. Those two atoms are 3.97 Å apart. Of the host's other atoms, these have drawn together: O–O from 2.72 to 1.48 Å and O–Hf from 3.44 to 2.58 Å.", "atoms_as_element_x_y_z_spin": ["Mg 1.29 1.51 -0.06 0.00", "La -1.29 -1.51 0.06 0.00", "O -0.07 2.11 1.27 0.00", "O 1.32 -0.39 -0.72 0.00", "O 2.51 2.50 -1.34 0.00", "O 2.62 2.37 1.25 0.01", "O -0.26 2.16 -1.32 0.00", "O -2.18 0.32 -0.80 0.00", "O 2.77 -0.10 -0.69 0.00", "O -2.73 -2.72 1.36 0.00", "O -0.54 -0.53 2.06 0.03", "O -0.04 -2.99 -1.31 0.00", "O 0.02 -3.08 1.37 0.00", "O -2.93 -2.71 -1.31 0.00", "O 1.90 0.18 2.67 0.61", "O 3.16 0.09 4.40 0.36"]}, "spin_on_all_atoms_by_element": {"HSE06": {"Hf": -0.01, "La": 0.0, "Mg": 0.0, "O": 1.03, "Zr": -0.02}, "DD-PBE0": {"Hf": -0.01, "La": 0.0, "Mg": 0.0, "O": 1.03, "Zr": -0.02}, "r²SCAN": {"Hf": -0.01, "La": 0.0, "Mg": 0.0, "O": 1.03, "Zr": -0.02}, "PBEsol": {"Hf": 0.0, "La": 0.0, "Mg": 0.0, "O": 1.02, "Zr": -0.02}}, "isotopes": {"¹³⁹La": {"I": "7/2", "γ/2π_MHz/T": 6.061, "Q_barn": 0.2, "natural_abundance_percent": 99.91, "tests_on_radicals": {"with pure d spin": "none", "with s-like spin": {"all_electron_a_in_HSE06_MHz": 2920, "VASP's_error_percent": {"HSE06": -8, "r²SCAN": -11, "PBEsol": -17}}, "VASP's_error_in_b_in_HSE06_percent": -2}}, "²⁵Mg": {"I": "5/2", "γ/2π_MHz/T": -2.608, "Q_barn": 0.199, "natural_abundance_percent": 10.0, "tests_on_radicals": {"with s-like spin": {"all_electron_a_in_HSE06_MHz": -177, "VASP's_error_percent": {"HSE06": 0, "r²SCAN": -6, "PBEsol": 0}}, "VASP's_error_in_b_in_HSE06_percent": 1}}, "¹⁷O": {"I": "5/2", "γ/2π_MHz/T": -5.774, "Q_barn": -0.0256, "natural_abundance_percent": 0.038, "tests_on_radicals": {"with s-like spin": {"all_electron_a_in_HSE06_MHz": -275, "VASP's_error_percent": {"HSE06": 3, "r²SCAN": 15, "PBEsol": 6}}, "with pure p spin": {"all_electron_a_in_HSE06_MHz": -58.8, "VASP's_error_percent": {"HSE06": 5, "r²SCAN": 69, "PBEsol": 19}}, "VASP's_error_in_b_in_HSE06_percent": 2}}, "⁹¹Zr": {"I": "5/2", "γ/2π_MHz/T": -3.975, "Q_barn": -0.176, "natural_abundance_percent": 11.22, "tests_on_radicals": {"with pure d spin": {"all_electron_a_in_HSE06_MHz": 241, "VASP's_error_percent": {"HSE06": 16, "r²SCAN": 58}}, "with s-like spin": {"all_electron_a_in_HSE06_MHz": -255, "VASP's_error_percent": {"HSE06": -12, "r²SCAN": -9, "PBEsol": -10}}, "VASP's_error_in_b_in_HSE06_percent": 0}}, "¹⁷⁷Hf": {"I": "7/2", "γ/2π_MHz/T": 1.728, "Q_barn": 3.37, "natural_abundance_percent": 18.6, "tests_on_radicals": {"with pure d spin": "none", "with s-like spin": {"all_electron_a_in_HSE06_MHz": 511, "VASP's_error_percent": {"HSE06": 10, "r²SCAN": 10, "PBEsol": 12}}, "VASP's_error_in_b_in_HSE06_percent": -7}}}, "about_the_shells": "No symmetry was imposed on the runs. The approximate point group has those of the crystal's operations that keep the nearby atoms within 0.07 Å (0.2 Å in a flexible network, if its bonds match), and the main spins and their couplings within 15%, in HSE06 or on a mesh if one was run. Spins and tensors are averaged over it, since the supercell and its k-point often have less symmetry than the defect. Where they split like nuclei by more than that, the group found is too low. A shell is the nuclei of one element that lie about as far from the defect's middle and whose principal values match within about 5% of the largest, by symmetry or by chance. Its values are their mean, and its place, neighbours and axis are those of one of them. Only the defect's own atoms, those with the most spin and the most strongly coupled are given, and none that lies nearly as close to the defect's image in the next cell. The values are for one frozen structure, whose spin can be gathered on fewer atoms than ESR finds. A real centre that hops or tunnels between like distortions shows their average, and one on another of the host's sites may differ.", "approximate_point_group": "C1", "shells": [{"nucleus": "¹³⁹La", "count": 1, "role": "the defect's own", "place_Å": "-1.29 -1.51 0.06", "from_the_nearest_atom_with_the_most_spin_Å": 4.46, "neighbours": "8 O at 2.20 to 2.98 Å", "spin_on_each_atom": {"HSE06": 0.0, "DD-PBE0": 0.0, "r²SCAN": 0.001, "PBEsol": 0.001}, "isotropic_a_MHz": {"HSE06": 0.18, "DD-PBE0": 0.23, "r²SCAN": 0.62, "PBEsol": 0.39}, "axial_b_MHz": {"HSE06": 0.45, "DD-PBE0": 0.5, "r²SCAN": 0.72, "PBEsol": 1.1}, "principal_values_in_HSE06_MHz": [1.08, -0.35, -0.21], "axis_of_b_in_HSE06": "-0.01 0.37 0.93"}, {"nucleus": "²⁵Mg", "count": 1, "role": "the defect's own", "place_Å": "1.29 1.51 -0.06", "from_the_nearest_atom_with_the_most_spin_Å": 3.09, "neighbours": "6 O at 2.00 to 2.27 Å", "spin_on_each_atom": {"HSE06": 0.001, "DD-PBE0": 0.001, "r²SCAN": 0.0, "PBEsol": 0.001}, "isotropic_a_MHz": {"HSE06": 0.29, "DD-PBE0": 0.28, "r²SCAN": 0.26, "PBEsol": 0.18}, "axial_b_MHz": {"HSE06": -0.12, "DD-PBE0": -0.12, "r²SCAN": -0.11, "PBEsol": -0.11}, "principal_values_in_HSE06_MHz": [0.42, 0.41, 0.04], "axis_of_b_in_HSE06": "0.18 -0.46 0.87", "quadrupole_coupling_eQVzz/h_MHz": {"HSE06": 9.44, "DD-PBE0": 9.37, "r²SCAN": 9.38, "PBEsol": 8.89}, "η_in_HSE06": 0.28}, {"nucleus": "¹⁷O", "count": 1, "role": "the one with the most spin in HSE06", "place_Å": "1.90 0.18 2.67", "neighbours": "2 Zr at 2.09 to 2.10 Å, 1 O at 2.15 Å and 1 Hf at 2.58 Å", "spin_on_each_atom": {"HSE06": 0.609, "DD-PBE0": 0.595, "r²SCAN": 0.57, "PBEsol": 0.511}, "spin_in_its_sphere_in_HSE06": {"s": 0.01, "p": 0.514}, "isotropic_a_MHz": {"HSE06": -47.4, "DD-PBE0": -42.8, "r²SCAN": -78.5, "PBEsol": -28.2}, "core's_part_of_a_in_HSE06_MHz": 83.7, "axial_b_MHz": {"HSE06": -96.6, "DD-PBE0": -94.3, "r²SCAN": -90.7, "PBEsol": -78.8}, "principal_values_in_HSE06_MHz": [-240, 49.9, 48.6], "axis_of_b_in_HSE06": "0.54 -0.25 0.80", "quadrupole_coupling_eQVzz/h_MHz": {"HSE06": -9.72, "DD-PBE0": -9.43, "r²SCAN": -8.86, "PBEsol": -7.52}, "η_in_HSE06": 0.15}, {"nucleus": "¹⁷O", "count": 1, "place_Å": "3.16 0.09 4.40", "from_the_nearest_atom_with_the_most_spin_Å": 2.15, "neighbours": "2 Hf at 2.08 to 2.14 Å, 1 O at 2.15 Å and 1 Zr at 2.22 Å", "spin_on_each_atom": {"HSE06": 0.361, "DD-PBE0": 0.365, "r²SCAN": 0.365, "PBEsol": 0.366}, "spin_in_its_sphere_in_HSE06": {"s": 0.01, "p": 0.311}, "isotropic_a_MHz": {"HSE06": -62.8, "DD-PBE0": -58.5, "r²SCAN": -77.2, "PBEsol": -42.3}, "core's_part_of_a_in_HSE06_MHz": 51.1, "axial_b_MHz": {"HSE06": -59.6, "DD-PBE0": -60.0, "r²SCAN": -59.8, "PBEsol": -57.6}, "principal_values_in_HSE06_MHz": [-182, -3.42, -2.89], "axis_of_b_in_HSE06": "0.61 0.20 0.77", "quadrupole_coupling_eQVzz/h_MHz": {"HSE06": -4.98, "DD-PBE0": -5.05, "r²SCAN": -4.96, "PBEsol": -4.87}, "η_in_HSE06": 0.17}, {"nucleus": "¹⁷O", "count": 1, "place_Å": "-0.54 -0.53 2.06", "from_the_nearest_atom_with_the_most_spin_Å": 2.61, "neighbours": "2 Zr at 2.03 to 2.04 Å and 1 La at 2.36 Å", "spin_on_each_atom": {"HSE06": 0.029, "DD-PBE0": 0.031, "r²SCAN": 0.038, "PBEsol": 0.047}, "spin_in_its_sphere_in_HSE06": {"s": 0.001, "p": 0.026}, "isotropic_a_MHz": {"HSE06": -6.06, "DD-PBE0": -5.83, "r²SCAN": -8.09, "PBEsol": -5.0}, "core's_part_of_a_in_HSE06_MHz": 4.25, "axial_b_MHz": {"HSE06": -5.23, "DD-PBE0": -5.48, "r²SCAN": -6.63, "PBEsol": -7.58}, "principal_values_in_HSE06_MHz": [-16.5, -0.97, -0.69], "axis_of_b_in_HSE06": "0.89 0.46 -0.02", "quadrupole_coupling_eQVzz/h_MHz": {"HSE06": 0.99, "DD-PBE0": 0.97, "r²SCAN": 0.93, "PBEsol": 0.81}, "η_in_HSE06": 0.3}, {"nucleus": "⁹¹Zr", "count": 1, "place_Å": "3.74 1.16 2.55", "from_the_nearest_atom_with_the_most_spin_Å": 2.09, "neighbours": "7 O at 2.05 to 2.27 Å", "spin_on_each_atom": {"HSE06": -0.015, "DD-PBE0": -0.014, "r²SCAN": -0.013, "PBEsol": -0.01}, "spin_in_its_sphere_in_HSE06": {"s": -0.003, "p": -0.001, "d": -0.011}, "isotropic_a_MHz": {"HSE06": 14.6, "DD-PBE0": 13.2, "r²SCAN": 12.8, "PBEsol": 11.0}, "axial_b_MHz": {"HSE06": 0.48, "DD-PBE0": 0.46, "r²SCAN": 0.48, "PBEsol": 0.41}, "principal_values_in_HSE06_MHz": [15.5, 14.4, 13.8], "axis_of_b_in_HSE06": "-0.18 -0.62 0.76", "quadrupole_coupling_eQVzz/h_MHz": {"HSE06": 24.7, "DD-PBE0": 25.0, "r²SCAN": 25.3, "PBEsol": 25.9}, "η_in_HSE06": 0.89}, {"nucleus": "¹⁷⁷Hf", "count": 1, "place_Å": "1.37 1.08 5.03", "from_the_nearest_atom_with_the_most_spin_Å": 2.58, "neighbours": "8 O at 2.04 to 2.58 Å", "spin_on_each_atom": {"HSE06": -0.01, "DD-PBE0": -0.009, "r²SCAN": -0.009, "PBEsol": -0.007}, "spin_in_its_sphere_in_HSE06": {"p": -0.001, "d": -0.008}, "isotropic_a_MHz": {"HSE06": -11.1, "DD-PBE0": -10.5, "r²SCAN": -9.89, "PBEsol": -8.21}, "axial_b_MHz": {"HSE06": -0.49, "DD-PBE0": -0.46, "r²SCAN": -0.44, "PBEsol": -0.28}, "principal_values_in_HSE06_MHz": [-12.1, -11.0, -10.2], "axis_of_b_in_HSE06": "-0.46 0.44 0.78"}, {"nucleus": "⁹¹Zr", "count": 1, "place_Å": "0.99 -1.72 2.70", "from_the_nearest_atom_with_the_most_spin_Å": 2.1, "neighbours": "7 O at 2.04 to 2.30 Å", "spin_on_each_atom": {"HSE06": -0.008, "DD-PBE0": -0.007, "r²SCAN": -0.008, "PBEsol": -0.005}, "spin_in_its_sphere_in_HSE06": {"s": -0.002, "d": -0.007}, "isotropic_a_MHz": {"HSE06": 9.15, "DD-PBE0": 8.82, "r²SCAN": 8.65, "PBEsol": 7.42}, "axial_b_MHz": {"HSE06": 0.59, "DD-PBE0": 0.55, "r²SCAN": 0.52, "PBEsol": 0.42}, "principal_values_in_HSE06_MHz": [10.3, 9.1, 8.01], "quadrupole_coupling_eQVzz/h_MHz": {"HSE06": -51.5, "DD-PBE0": -51.5, "r²SCAN": -50.9, "PBEsol": -50.9}, "η_in_HSE06": 0.35}], "agreement_between_methods": {"about": "Each is against HSE06. The overlap is 1 − Σ|s − s′|/Σ(|s| + |s′|) over all atoms, and is 1 where their spins are the same. The counts and the mean are over the shells above that have a principal value of 5 MHz or more in HSE06, and the mean is of the changes' sizes, in the principal value whose axis lies nearest to that of HSE06's largest. DD-PBE0 has nearly HSE06's share of exact exchange in this host, so their agreement is little test.", "DD-PBE0": {"overlap_of_the_atoms'_spins": 0.99, "shells_with_the_same_sign_of_a": "6 of 6", "same_strongest_shell": true, "mean_change_in_the_largest_principal_value_percent": 4}, "r²SCAN": {"overlap_of_the_atoms'_spins": 0.96, "shells_with_the_same_sign_of_a": "6 of 6", "same_strongest_shell": true, "mean_change_in_the_largest_principal_value_percent": 12}, "PBEsol": {"overlap_of_the_atoms'_spins": 0.91, "shells_with_the_same_sign_of_a": "6 of 6", "same_strongest_shell": true, "mean_change_in_the_largest_principal_value_percent": 22}}, "host_crystal": {"space_group": "Pc", "primitive_cell_Å": ["0.0000 5.0511 0.0000", "-0.0077 0.0000 5.0781", "5.2654 0.0000 -0.0080"], "supercell_matrix": [[-2, 1, -1], [1, -2, -1], [-1, -2, 1]], "nearest_image_Å": 12.5}, "run_times": ["a rough start in PBEsol or PBEsol+U, an HSE06 relaxation, and the couplings in HSE06 and then in the three other methods, in VASP (144 atoms): 14,458 s on 16 vCPUs (AMD EPYC)."]}